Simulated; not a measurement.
{"formula": "Sr2HfTcO6", "space_group": "Fm-3m", "property": "Bader charges", "method": {"name": "r²SCAN, with Bader's analysis of the density", "program": "our DFT code", "known_error": "In our tests on over 100 crystals, our DFT code's and VASP's mean charges of an element differed by 0.01 e in the median, and by about 0.3 e at most, in perchlorates, where our DFT code's match a calculation with all the electrons."}, "notes": ["A Bader charge is not an oxidation state: in a salt it's usually smaller, and in an alloy it also counts how the atoms share the space.", "Our own script averages the atoms' charges, and gives any maximum of the density on a bond between two like atoms of a non-metal or metalloid to those atoms.", "The values leave out spin–orbit coupling.", "The remaining notes are on the crystal's structure and ground state.", "r²SCAN can choose the wrong magnetic order, or give one to a crystal that really has none."], "caution": "The crystal's structure or ground state is in some doubt; see the notes after the results.", "values": {"mean_charges_e": {"Sr": 1.64, "Hf": 2.65, "Tc": 2.15, "O": -1.35}, "mean_basin_volumes_Å3": {"Sr": 16.6, "Hf": 9.5, "Tc": 10.1, "O": 13.2}}, "structure": {"cell": {"a": 8.082}, "sites": [["Sr", "8c", 0.25, 0.25, 0.25], ["Hf", "4a", 0, 0, 0], ["Tc", "4b", 0.5, 0.5, 0.5], ["O", "24e", 0.2536, 0, 0]], "relaxed_in": "r²SCAN", "starting_structure": "a calculated one from the Alexandria database"}, "ground_state": {"method": "r²SCAN", "program": "our DFT code", "energy_above_hull_meV_per_atom": 20, "magnetic_order": "antiferromagnetic"}, "notes_on_the_results": {"notes": ["The remaining notes are on the crystal's structure and ground state.", "Without a U, the gap in r²SCAN of a compound with moments on an open d shell can be several times too narrow."]}, "run_times": {"this_property": ["Our DFT code, r²SCAN single point with Bader charges (20 atoms, 150 k-points, spin-polarised): 10 s on 16 vCPUs (AMD EPYC)."]}}